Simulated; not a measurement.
{"formula": "HfN", "space_group": "Fm-3m", "property": "barrier to an atom's migration", "of": {"atom": "N", "mechanism": "vacancy", "path": "the easiest"}, "method": {"name": "r²SCAN in a supercell, on paths from nudged elastic bands in the learned potential PET-MAD", "program": "The DFT code, with UPET 0.3.1 and ASE 3.30 for the paths"}, "notes": ["The barrier is the least energy, above the lowest form of one isolated vacancy, at which the hops that were found join into an endless path. The energy to make the vacancy, its binding to other defects, and zero-point motion are left out.", "The supercell has 54 atoms and repeats every 9.6 Å, with the crystal's lattice held. The vacancy is neutral, since the crystal is a metal.", "The potential's own values and the size corrections come from structures that the learned potential PET-MAD relaxed and DFT didn't. The potential was trained on r²SCAN.", "Each energy has its own size correction, for the strain between the defect and its periodic copies, which the potential finds in a cell of 324 atoms.", "Fixed settings of the search for hops, unless a run says otherwise: BFGS relaxes the defect's forms to 0.015 eV/Å or for 150 steps, whichever comes first. A band starts with 5 to 9 images between its ends, and has springs of 1 eV/Å² and the improved tangent. FIRE moves it to 0.3 eV/Å or for 25 steps, and then, with its top image climbing and looser limits for the others, to 0.04 eV/Å or for 80 steps. A band that passes a resting place is split there. A top image that hasn't settled is then moved on its own, by BFGS. A hop is given up if its ends relax to other places, if over 0.12 eV/Å is left on its top image, or if an atom jumps over 2.2 Å between images. In a larger cell BFGS relaxes each form and saddle to 0.01 eV/Å or for 110 steps, with a saddle kept from moving along its band. Any band still running 120 minutes into the search is stopped, and so is any relaxation at 180 minutes.", "Fixed settings of DFT's correction of a hop: it takes up to 10 quasi-Newton steps, which start from the potential's force constants and move no atom over 0.2 Å. They end once the next is predicted to change the energy by under 0.02 eV, or 0.06 after the last that is allowed, and that change is added. A saddle whose first forces reach 0.15 eV/Å (rms) is also tested by a step off it.", "The values leave out spin–orbit coupling.", "The remaining notes are on the crystal's structure and ground state.", "A real form can lie above another if it is made at high pressure or temperature. DFT can also misrank two forms, as r²SCAN puts rutile above anatase, and hcp Co above bcc."], "caution": "Some of these results are doubtful; see the notes after them.", "values": {"barrier_eV": 3.3, "path_crosses_the_crystal": "in all three directions", "hops_calculated_in_DFT": [{"between": "two N sites", "length_Å": 3.2, "direction": "along ⟨110⟩", "saddle_above_the_lowest_form_eV": 3.3}], "neighbours_of_the_moving_atom": {"at_the_limiting_saddle": "2 Hf at 1.93 Å, 4 more Hf at 2.51 to 2.57 Å and 4 N at 2.82 Å", "nearest_other_atom_there": "Hf at 3.59 Å", "nearest_Hf_there_had_they_not_moved": "1.60 Å", "nearest_Hf_when_it_is_on_its_lattice_site": "6 at 2.26 Å"}, "size_correction_in_the_barrier_eV": -0.2, "by_the_learned_potential_alone": {"barrier_eV": 3.45, "energies_along_the_limiting_hop_without_size_correction_eV": [0.0, 1.34, 3.19, 3.65, 3.31, 1.51, 0.0], "limiting_hop_bows_by_Å": 0.0}}, "structure": {"cell": {"a": 4.525}, "sites": [["Hf", "4a", 0, 0, 0], ["N", "4b", 0.5, 0.5, 0.5]], "relaxed_in": "r²SCAN", "starting_structure": "a measured one from the Crystallography Open Database"}, "ground_state": {"method": "r²SCAN", "program": "dft", "energy_above_hull_meV_per_atom": 39, "magnetic_order": "none"}, "notes_on_the_results": {"notes": ["On the potential's vacancy and saddle, r²SCAN found forces of 0.19 eV/Å (rms). Relaxing them in r²SCAN moved atoms by up to 0.05 Å. That took 1 step for the vacancy and 1 step for the saddle.", "The potential's own barrier is rough, as any over 3 eV is, since a potential learns few cells that are so squeezed.", "In the supercell the potential has 3.65 eV for the saddle that limits its own easiest path, and on the same structures, with no atom moved, a second potential, PET-OMat, has 3.78 eV.", "The search follows a limited number of forms and hops, and can miss a lower path. Of 2 candidate hops, 1 was followed to a saddle.", "The remaining notes are on the crystal's structure and ground state.", "The crystal lies 39 meV per atom above another structure of this formula, one from OQMD in space group P6_3/mmc."]}, "run_times": {"this_property": ["The learned potential PET-MAD, relaxations and nudged elastic bands for a vacancy's hops (53 atoms, at least 1 path, minima and saddles relaxed again with 323 atoms): 71 s on 16 vCPUs (AMD EPYC).", "The learned potential PET-MAD, finite-difference Hessian to precondition DFT's steps, 2 runs (53 atoms): 28 to 36 s each on 4 vCPUs (Intel Xeon).", "r²SCAN single point, 5 runs (53 atoms, 5×5×5 k-mesh): 25 s to 5.6 min each on 16 vCPUs, summing to 16 min.", "Together these used 4.6 vCPU-hours."]}}